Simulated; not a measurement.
{"formula": "Ti2FeSi2", "space_group": "C2/m", "property": "magnetic moments under pressure", "method": {"name": "r²SCAN, from cells of slightly less and more volume with the shape and atoms relaxed, at 0 K", "program": "dft", "known_error": "In our tests of r²SCAN on three strongly magnetic metals, the net moment's fall with pressure was within 12% of the measured one in two of them, but three times too small in YFe₂, and in 29 crystals whose d ln m/d ln V was 1 or more, another meta-GGA found no magnetic order in half, and typically differed by a factor of two in the rest."}, "notes": ["The remaining notes are on the crystal's structure and ground state.", "r²SCAN puts the magnetic metals Cr, Fe and Co too low in energy beside many of their compounds, so one that has been made can seem unstable, most of all where that element is among its competing phases.", "r²SCAN can give a metal moments that are too large, or that the real one lacks, and can choose the wrong order."], "structure": {"cell": {"a": 9.352, "b": 3.768, "c": 8.957, "beta": 117.84}, "sites": [["Ti", "4i", 0.0073, 0, 0.3308], ["Ti", "4i", 0.1804, 0, 0.0972], ["Fe", "4i", 0.282, 0, 0.6273], ["Si", "4i", 0.3553, 0, 0.4191], ["Si", "4i", 0.4783, 0, 0.1222]], "relaxed_in": "r²SCAN", "starting_structure": "a calculated one from the Alexandria database"}, "values": {"log_moment_slope_with_log_volume": 7.12, "hydrostatic_bulk_modulus_GPa": 148}, "ground_state": {"method": "r²SCAN", "program": "dft", "energy_above_hull_meV_per_atom": 60, "magnetic_order": "antiferromagnetic"}, "notes_on_the_results": {"notes": ["With 2% less and more volume (steps of 0.02 in ln V), and the shape and atoms relaxed, in the same magnetic order, the pressure changes by +3.09 and −2.84 GPa, which is a bulk modulus of 148 GPa. Each 1% of volume changes a by 0.36%, b by 0.29% and c by 0.38%, and the angles too.", "The integral of the spin density's size, which is 0.31 μB per atom, changes by −15.30% when squeezed and by +13.18% when stretched, so d ln m/d ln V is 7.12."]}, "run_times": {"this_property": ["r²SCAN relaxation in a fixed cell, 7 runs (20 atoms, 400 k-points, spin-polarised): from 55 s (3 steps) to 2.4 min (5 steps) on 16 vCPUs, summing to 11 min."]}}